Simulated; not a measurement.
{"formula": "Ni4Ge3Si", "space_group": "Pm", "property": "surface energy and work function", "of": {"face": "(0 0 1)", "terminations": ["Ge, with Ni at 0.63 Å, Ni at 1.32 Å and Ge at 1.91 Å beneath it as cut", "Ge, with Ni at 0.64 Å, Ni at 1.30 Å and Si at 1.90 Å beneath it as cut"]}, "method": {"name": "r²SCAN on a slab", "program": "dft", "known_error": "In our r²SCAN tests, work functions were 0.2 eV too low on average and up to 0.7 (37 faces of 16 crystals), and five elements' mean surface energies within 21% of measurement; compounds' are untested."}, "notes": ["The slab has no spin, so any moment that Ni would take up at the face is left out.", "The surface stress is rough: in our test on one face of a metal, it went from 0.8 to 1.9 N/m with the mesh and the thickness.", "The cut breaks 22.2 Ni–Ge (2.32 to 2.53 Å), 11.1 Ge–Ge (2.81 Å) and 11.1 Ni–Ni (2.84 Å) bonds per nm², for the two new faces together.", "The slab's two sides differ, so its energy and stress are their means, and any pair of numbers is in the order of the terminations.", "The slab is bare and stoichiometric. A learned potential (PET-OMat) chose its cut and starting positions, from which r²SCAN relaxed it, with its middle held. A reconstruction may have been missed, and no other thickness was tried."], "structure": {"cell": {"a": 5.279, "b": 3.407, "c": 5.758, "beta": 90.02}, "sites": [["Ni", "1a", 0, 0, 0], ["Ni", "1a", 0.4822, 0, 0.1147], ["Ni", "1b", 0.0057, 0.5, 0.6059], ["Ni", "1b", 0.4982, 0.5, 0.4858], ["Ge", "1a", 0.3107, 0, 0.7153], ["Ge", "1a", 0.811, 0, 0.3833], ["Ge", "1b", 0.6883, 0.5, 0.8887], ["Si", "1b", 0.1854, 0.5, 0.2183]], "relaxed_in": "r²SCAN", "starting_structure": "a calculated one from the Open Quantum Materials Database", "slab": {"atoms": 48, "thickness_A": 17.3, "surface_cell": {"a": 5.28, "b": 6.81, "gamma": 90.0}}}, "values": {"mean_surface_energy_J_per_m2": 1.44, "work_function_eV": [4.54, 4.56], "mean_tensile_surface_stress_averaged_over_directions_N_per_m": 1.1, "outer_atoms_move_out_from_slab_middle_A": [{"Ge": {"least": -0.09, "greatest": 0.04}}, {"Ge": {"least": -0.11, "greatest": 0.01}}]}, "ground_state": {"method": "r²SCAN", "program": "dft", "energy_above_hull_meV_per_atom": 21, "magnetic_order": "none"}, "notes_on_the_results": {"notes": ["Relaxing doubles the face's cell."]}, "run_times": {"this_property": ["The learned potential PET-OMat, first guess at the structure, which DFT may not use (8 atoms): 14 s on 4 vCPUs (AMD EPYC).", "The learned potential PET-OMat, screening and relaxations of candidate slabs, 4 runs (at most 112 atoms): from 57 s (1 face) to 5.3 min (14 faces) on 16 vCPUs, summing to 8.8 min.", "r²SCAN relaxation in a fixed cell, 5 runs (cell with vacuum): from 32 s (24 atoms, 55 k-points, 4 steps) to 2.3 min (48 atoms, 42 k-points, 5 steps) on 16 vCPUs (AMD EPYC), summing to 7.0 min.", "r²SCAN single point, 10 runs: from 24 s (8 atoms, 1,904 k-points) to 2.7 min (48 atoms, 88 k-points, cell with vacuum) on 16 vCPUs, summing to 12 min.", "Together these used 7.3 vCPU-hours.", "These runs were for 5 cuts of its faces together."]}}